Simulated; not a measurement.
{"formula": "KPd2F5", "space_group": "Pnma", "property": "effective masses", "method": {"name": "r²SCAN without spin–orbit coupling or phonons, as the bare bands' conductivity masses, averaged over each edge's carriers at 300 K", "program": "The DFT code and BoltzTraP2 26.3.1"}, "notes": ["A carrier's mass is the harmonic mean over directions.", "The distance to the next band is the least at one k-point, among the states within 0.1 eV of the edge.", "The moments are held in their order, which a real crystal may have lost at 300 K. Another order, even of nearly the same energy, can halve or double a heavy mass.", "Coordinates of k are in the reciprocal axes of the conventional cell.", "The remaining notes are on the crystal's structure and ground state.", "r²SCAN can choose the wrong magnetic order, or give one to a crystal that really has none."], "caution": "Some of these results are doubtful; see the notes after them.", "values": {"electron_mass_mₑ": 12, "electron_masses_by_direction_mₑ": {"along c": 9.0, "along a": 14, "along b": 16}, "electron_density_of_states_mass_mₑ": 16, "effective_density_of_conduction_states_at_300_K_per_cm3": 1.6e+21, "conduction_bottom_at": "zone-boundary point k = (0, 0.5, 0.5)", "distance_to_the_next_conduction_band_of_its_spin_eV": 0.0, "hole_mass_mₑ": 2.4, "hole_masses_by_direction_mₑ": {"along a": 0.89, "along c": 14, "along b": 29}, "hole_density_of_states_mass_mₑ": 5.1, "effective_density_of_valence_states_at_300_K_per_cm3": 2.9e+20, "valence_top_at": "Γ", "distance_to_the_next_valence_band_of_its_spin_eV": 0.0}, "structure": {"cell": {"a": 6.122, "b": 7.465, "c": 10.635}, "sites": [["K", "4c", 0.0146, 0.25, 0.3684], ["Pd", "4a", 0, 0, 0], ["Pd", "4c", 0.194, 0.25, 0.7145], ["F", "4c", 0.0464, 0.25, 0.099], ["F", "8d", 0.1838, 0.0674, 0.5808], ["F", "8d", 0.2101, 0.0562, 0.8405]], "relaxed_in": "r²SCAN", "starting_structure": "a calculated one from the Materials Project"}, "ground_state": {"method": "r²SCAN", "program": "dft", "energy_above_hull_meV_per_atom": 8, "magnetic_order": "antiferromagnetic"}, "notes_on_the_results": {"notes": ["The gap of these bands, 1.04 eV, is well under HSE06's, 2.74, so their edges may be other states than the real ones, or have other shapes.", "The remaining notes are on the crystal's structure and ground state.", "Without a U, the gap in r²SCAN of a compound with moments on an open d shell can be several times too narrow."], "on_the_method": {"known_error": "We have no test on magnets or on bands as narrow as its electrons', whose masses depend strongly on the functional, and whose real carriers often hop as small polarons."}}, "run_times": {"this_property": ["r²SCAN single point with band energies, 6 runs (32 atoms, 90 k-points, spin-polarised): from 27 s (bands at 1 k-point) to 2.5 min (bands at 320 k-points) on 16 vCPUs (AMD EPYC), summing to 8.7 min.", "BoltzTraP2, band interpolation and Boltzmann transport (32 atoms, 16 bands, 529 irreducible k-points): 9 s on 4 vCPUs (AMD EPYC).", "Together these used 2.3 vCPU-hours."]}}